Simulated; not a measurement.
{"formula": "RbK3Ag2Bi2", "space_group": "Pm", "property": "orbital make-up of the electronic states", "method": {"name": "r²SCAN+rVV10, with Löwdin's projections of the states", "program": "our DFT code", "known_error": "In our tests on 61 crystals, our DFT code and VASP agreed within 0.05 eV on a centre and 1 point on a share nine times in ten, but another choice of orbitals often changes a share by 10 to 60% of itself, and typically moves a centre by 0.1 eV, or by 0.3 for an early metal's d and 0.7 for a metal's p."}, "notes": ["Our DFT code projects the states on free atoms' orbitals, made orthogonal by Löwdin's method, and our own script averages over energy, so counts and shares are approximate.", "A shell's centre is the mean energy of the middle 80% of its filled states, over all its element's atoms, and its marks are the means around their 10% and 90% points. Its count includes its share of the bonds, so a formally empty shell has one too.", "The shares of the highest filled and the lowest empty state are means over any states that are degenerate with them. Those within 0.3 eV can differ, since a flatter band nearby can outweigh that state.", "These states are calculated without spin–orbit coupling, which would split Bi 6p and Rb 4p.", "The remaining notes are on the crystal's structure and ground state.", "The gap in r²SCAN+rVV10 is typically 20 to 30% too narrow, by our tests.", "With spin–orbit coupling a gap in r²SCAN+rVV10 is usually too narrow, so it needn't be nearer the real one than the gap without."], "caution": "Some of these results are doubtful; see the notes after them.", "values": {"filled_shells": {"Rb 4p": {"electrons_per_atom": 6.0, "centre_eV": -11.88, "lower_mark_eV": -11.9, "upper_mark_eV": -11.8}, "K 3p": {"electrons_per_atom": 6.0, "centre_eV": -14.68, "lower_mark_eV": -14.8, "upper_mark_eV": -14.6}, "Ag 4d": {"electrons_per_atom": 9.9, "centre_eV": -3.85, "lower_mark_eV": -4.2, "upper_mark_eV": -3.4}, "Bi 6s": {"electrons_per_atom": 1.8, "centre_eV": -9.73, "lower_mark_eV": -9.9, "upper_mark_eV": -7.9}, "Bi 6p": {"electrons_per_atom": 4.5, "centre_eV": -0.84, "lower_mark_eV": -3.0, "upper_mark_eV": -0.2}}, "shares_within_0.3_eV_of_the_valence_band_top_percent": {"Bi 6p": 85, "Ag 4d": 5, "the rest": 10}, "shares_within_0.3_eV_of_the_conduction_band_bottom_percent": {"Bi 6p": 14, "Bi 6s": 13, "Ag 4d": 4, "the rest": 70}, "shares_of_the_highest_filled_state_percent": {"Bi 6p": 87, "Ag 4d": 5, "the rest": 8}, "shares_of_the_lowest_empty_state_percent": {"Bi 6s": 20, "Bi 6p": 12, "Ag 4d": 6, "the rest": 62}}, "structure": {"cell": {"a": 6.645, "b": 6.338, "c": 6.973, "beta": 103.54}, "sites": [["Rb", "1a", 0, 0, 0], ["K", "1a", 0.3536, 0, 0.6623], ["K", "1b", 0.065, 0.5, 0.3446], ["K", "1b", 0.7132, 0.5, 0.6816], ["Ag", "2c", 0.5366, 0.2503, 0.1728], ["Bi", "1a", 0.7977, 0, 0.4505], ["Bi", "1b", 0.2713, 0.5, 0.8982]], "relaxed_in": "r²SCAN+rVV10", "starting_structure": "a calculated one from the Open Quantum Materials Database"}, "ground_state": {"method": "r²SCAN+rVV10", "program": "our DFT code", "energy_above_hull_meV_per_atom": 1, "magnetic_order": "none"}, "notes_on_the_results": {"notes": ["Energies are from the valence-band top, and states are counted down to −12 eV, or −17 for Rb 4p, K 3p, Bi 6s and Bi 6p. A shell may have gaps between its marks, so its centre is a mean and needn't be a level. Weight in a distant band can pull a mark far out, and the centre too.", "The highest energy at which Rb 4p holds most of the states is −11.84 eV, and the next band begins 1.75 eV above that. The highest energy at which K 3p holds most of the states is −14.54 eV, and the next band begins 2.60 eV above that.", "The rest of the states lies in shells that aren't named, such as most elements' outer s, or in no orbital, as between the atoms. At the conduction-band bottom it is so large that the named shells are a poor description. Most metals' empty p shells aren't projected on, so their neighbours' counts and shares take in part of that weight."]}, "run_times": {"this_property": ["Our DFT code, r²SCAN+rVV10 single point with density of states (8 atoms, 4×4×4 k-mesh, 648-point k-mesh for the density of states): 35 s on 16 vCPUs (AMD EPYC)."]}}